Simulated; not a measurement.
{"material": "amorphous SiO₂/largely crystalline HfO₂ with an oxide layer of 75% Be and 25% Y", "family": "dipole layers between amorphous silica and largely crystalline hafnia", "design": {"dopant": "Be", "codopant": "Y", "share": 25}, "added_cations_1e14_per_cm2": {"Be": 5.44, "Y": 1.81}, "method": "Learned potentials made this structure. NEP89 quenched the two films, and PET-MAD relaxed them, and then, with every mass set to 25 u, melted the middle of the stack at 5000 K, held it at 3200 K for 4.5 ps, cooled it to 1400 K in 9 ps and then to 100 K, and relaxed it. r²SCAN at 500 eV (PAW, Γ point, dipole correction) then relaxed it for up to 12 steps, towards 0.12 eV/Å. Atoms tagged 0 stayed where the potentials put them, and those tagged 2 moved as one body. The undoped stacks' and crystalline oxides' values were calculated beforehand in the DFT code, with the same PAW files. A threshold shift is the vacuum step of a blank, which is the same stack with a layer of HfO₂, less this stack's.", "check_against_measurements": "This method missed its check: for six elements, differences between mean shifts were 0.32 V off, where 0.25 was allowed and predicting no change gives 0.44. That supports a large change's direction, and not its size. The other quantities are unchecked. No measured shift was compared for Be. Measured with Y alone, in other stacks: −0.14 V for 0.1 nm of its oxide, and −0.22 V for 0.7 nm (Zheng et al., IEEE Transactions on Electron Devices, 2022).", "limits": "There is no silicon channel, gate metal or fixed charge, and the layer was put at the interface by hand. The potentials have no explicit long-range electrostatics. PET-MAD's energies favour large dipoles more than r²SCAN's do, so it probably exaggerates differences between layers. The slab's free faces can set its gap. The melt's height is fixed by an assumed volume for each oxide, which the added thickness mostly repeats.", "note": "This is one small glass. Its step scatters from glass to glass by 0.6 to 1.2 V, depending on the layer, so only the mean of many is a prediction. A state's shares are as the DFT code divides it among the atoms, and another division would give other shares.", "zero_of_the_shifts": "The blank only adds HfO₂ to HfO₂, which should shift nothing, yet its vacuum step lies 0.26 ± 0.05 V from that of the stack with no layer, for an unknown cause. So the zero of these shifts is unsure by about that much, and those from the blank were mostly more negative than the measured ones. This layer's mean shift is negative from the blank and positive from the stack with no layer, so the calculation doesn't show which way it moves a threshold.", "threshold_shift_of_all_cells_V": {"mean": -0.084, "standard_error": 0.073, "cells": 128, "mean_from_the_stack_with_no_layer": 0.18}, "r2SCAN": {"vacuum_step_hafnia_less_silica_eV": -2.424, "slab_gap_eV": 3.466, "highest_filled_state_shares": {"O": 0.94, "Si": 0.03, "Hf": 0.01, "Be": 0.01, "Y": 0.0}, "lowest_empty_state_shares": {"O": 0.41, "Si": 0.0, "Hf": 0.59, "Be": 0.0, "Y": 0.01}, "threshold_shift_V": 0.996, "largest_force_left_eV_per_angstrom": 0.071, "dopants": {"Be": {"effective_coordination_number": 3.28, "oxygen_bond_angstrom": 1.585, "share_of_its_oxygens_on_Si": 0.47, "share_of_its_oxygens_on_Hf": 0.71}, "Y": {"effective_coordination_number": 5.98, "oxygen_bond_angstrom": 2.294, "share_of_its_oxygens_on_Si": 0.25, "share_of_its_oxygens_on_Hf": 0.92}}, "Si_O_Si_bridges": 40, "oxygens_on_one_Si": 16, "O_O_bonds": 0}, "structure_from_the_learned_potentials": {"cell_angstrom": [10.5, 10.5, 28.0], "elements": "O Si Si Si O O O Si O O O Si Si O Si O Si Si Si O Si O O Si O O O Si Si O O O O O Si O O Si O O Si O O O O Si O O Si O O O O Si O Si O O O Si Si O O Si O O O O O O O O O O O O O O O Hf O O O Hf O O O Hf O O Hf O Hf O O O O Hf O O O Hf O O Hf O O Hf Hf Hf O O O Hf O Hf O O O O O Hf Hf Hf Hf O O O Hf Hf O O Hf O O O Hf Hf Hf O Hf O O O O O Be O O O Be O Y Be O O O Y Be Be Be", "tags": "00111100000110111001000110100110001110100111110011010100111110001101111012212111111212121221211121122221122121122121221212122111122212221121222111111111111111111", "positions_angstrom": [[3.377, 3.662, 5.875], [4.443, 4.417, 6.859], [7.353, 6.836, 8.939], [3.123, 0.807, 16.15], [7.929, 6.682, 13.004], [2.246, 5.953, 11.182], [4.053, 10.207, 8.323], [3.452, 9.07, 7.32], [10.32, 10.194, 5.688], [0.429, 7.787, 6.972], [9.6, 4.135, 7.186], [1.842, 9.167, 13.323], [4.878, 0.293, 9.576], [0.727, 4.237, 5.231], [4.01, 4.29, 14.56], [4.646, 7.064, 11.67], [0.965, 6.968, 11.192], [1.226, 7.245, 8.32], [0.24, 4.218, 8.305], [2.352, 3.184, 10.47], [5.361, 7.169, 6.803], [0.87, 9.965, 8.143], [9.397, 2.346, 5.198], [7.712, 9.747, 9.846], [0.775, 1.256, 9.983], [4.699, 8.564, 6.416], [4.586, 1.886, 9.846], [9.644, 3.925, 5.599], [10.428, 0.563, 8.818], [1.303, 8.069, 12.293], [9.073, 0.064, 9.551], [4.219, 6.012, 6.736], [7.773, 5.666, 7.83], [6.551, 6.678, 5.811], [0.816, 2.717, 10.651], [4.473, 4.493, 10.859], [10.34, 3.683, 9.749], [0.819, 9.331, 6.643], [2.809, 4.72, 15.614], [2.749, 7.837, 8.158], [1.814, 3.294, 6.078], [8.059, 8.295, 9.167], [0.124, 2.786, 12.129], [0.842, 8.896, 14.64], [1.681, 0.169, 12.866], [3.778, 5.695, 11.722], [6.019, 4.172, 6.466], [0.948, 5.666, 8.416], [5.265, 1.495, 14.205], [4.172, 2.71, 14.037], [9.992, 1.498, 7.565], [7.269, 9.68, 11.447], [1.41, 1.772, 5.667], [3.867, 3.348, 9.867], [2.364, 9.515, 6.192], [7.235, 5.285, 6.321], [1.901, 1.179, 15.249], [10.183, 0.254, 16.603], [0.761, 7.746, 9.784], [9.047, 2.985, 12.626], [8.482, 5.88, 11.711], [4.112, 3.984, 8.383], [5.928, 7.349, 8.331], [10.37, 1.303, 5.984], [7.554, 6.148, 10.388], [8.128, 1.715, 12.357], [1.483, 3.366, 7.676], [4.469, 9.906, 10.853], [6.457, 0.065, 9.194], [8.392, 4.287, 11.945], [4.523, 0.439, 15.26], [8.346, 4.826, 5.204], [6.066, 8.271, 14.143], [3.438, 5.323, 20.985], [10.437, 0.072, 20.982], [8.864, 9.05, 18.253], [6.937, 7.85, 20.795], [5.786, 6.565, 18.935], [2.3, 4.191, 18.454], [3.073, 8.524, 18.648], [7.588, 0.736, 16.978], [6.608, 2.155, 14.833], [1.742, 6.728, 19.136], [10.438, 3.849, 22.371], [8.834, 1.284, 19.2], [8.686, 2.555, 22.742], [8.536, 6.593, 19.114], [1.687, 1.185, 21.264], [1.386, 1.462, 19.08], [5.187, 7.807, 22.75], [3.438, 3.847, 22.367], [5.757, 0.512, 13.01], [5.189, 1.184, 21.265], [5.609, 3.863, 18.417], [3.577, 7.221, 17.19], [1.118, 9.144, 18.868], [3.436, 2.596, 20.781], [5.105, 8.845, 12.361], [5.321, 1.438, 19.168], [1.691, 4.995, 22.801], [3.437, 0.069, 20.979], [8.688, 6.441, 21.282], [1.687, 2.555, 22.735], [10.033, 2.94, 16.676], [8.869, 1.699, 15.624], [8.688, 10.252, 22.798], [10.438, 5.325, 20.989], [7.796, 7.47, 14.825], [10.437, 9.104, 22.377], [10.424, 0.174, 18.502], [3.08, 9.892, 17.004], [5.188, 2.554, 22.737], [10.43, 2.6, 20.784], [9.336, 4.765, 15.867], [5.188, 4.994, 22.8], [10.341, 7.464, 18.51], [10.429, 7.852, 20.796], [8.685, 7.808, 22.757], [10.493, 5.358, 17.501], [6.936, 2.598, 20.782], [8.354, 3.863, 18.958], [8.687, 1.188, 21.267], [7.118, 2.182, 18.47], [5.19, 6.436, 21.278], [6.939, 3.847, 22.37], [7.783, 6.039, 16.368], [9.992, 0.776, 14.266], [3.596, 2.055, 17.034], [6.694, 8.333, 18.772], [3.438, 9.103, 22.374], [6.94, 5.323, 20.987], [1.689, 10.25, 22.796], [3.873, 2.913, 18.709], [5.186, 10.25, 22.796], [1.685, 7.808, 22.749], [8.689, 4.996, 22.802], [2.137, 5.747, 17.174], [7.141, 5.218, 18.185], [6.938, 9.102, 22.376], [9.875, 6.452, 14.902], [1.688, 6.438, 21.279], [6.938, 0.07, 20.982], [3.435, 7.848, 20.793], [7.521, 3.552, 16.635], [5.419, 4.611, 15.284], [0.9, 7.478, 16.762], [6.43, 3.527, 15.523], [10.06, 6.234, 11.498], [3.709, 5.212, 13.269], [3.443, 8.813, 13.679], [10.183, 9.941, 15.152], [6.711, 8.556, 16.742], [0.11, 3.462, 18.751], [1.051, 0.987, 13.986], [4.959, 9.157, 18.91], [9.111, 3.403, 14.268], [8.794, 9.102, 15.388], [4.627, 8.672, 15.739], [8.057, 9.621, 16.784], [7.173, 0.564, 12.26], [0.342, 7.585, 15.335]]}, "structure_after_r2SCAN": {"cell_angstrom": [10.5, 10.5, 28.0], "elements": "O Si Si Si O O O Si O O O Si Si O Si O Si Si Si O Si O O Si O O O Si Si O O O O O Si O O Si O O Si O O O O Si O O Si O O O O Si O Si O O O Si Si O O Si O O O O O O O O O O O O O O O Hf O O O Hf O O O Hf O O Hf O Hf O O O O Hf O O O Hf O O Hf O O Hf Hf Hf O O O Hf O Hf O O O O O Hf Hf Hf Hf O O O Hf Hf O O Hf O O O Hf Hf Hf O Hf O O O O O Be O O O Be O Y Be O O O Y Be Be Be", "tags": "00111100000110111001000110100110001110100111110011010100111110001101111012212111111212121221211121122221122121122121221212122111122212221121222111111111111111111", "positions_angstrom": [[3.377, 3.662, 5.875], [4.443, 4.417, 6.859], [7.378, 6.841, 8.913], [3.384, 0.779, 16.065], [8.136, 6.617, 12.98], [2.428, 5.963, 11.114], [4.053, 10.207, 8.323], [3.452, 9.07, 7.32], [10.32, 10.194, 5.688], [0.429, 7.787, 6.972], [9.6, 4.135, 7.186], [2.089, 9.133, 13.258], [4.914, 0.273, 9.553], [0.727, 4.237, 5.231], [4.269, 4.277, 14.463], [4.864, 7.033, 11.569], [1.116, 6.937, 11.167], [1.226, 7.245, 8.32], [0.24, 4.218, 8.305], [2.433, 3.171, 10.454], [5.361, 7.169, 6.803], [0.87, 9.965, 8.143], [9.397, 2.346, 5.198], [7.749, 9.723, 9.772], [0.809, 1.25, 9.964], [4.699, 8.564, 6.416], [4.654, 1.862, 9.828], [9.644, 3.925, 5.599], [10.428, 0.563, 8.818], [1.485, 8.022, 12.277], [9.089, 0.073, 9.562], [4.219, 6.012, 6.736], [7.773, 5.666, 7.83], [6.551, 6.678, 5.811], [0.902, 2.711, 10.615], [4.607, 4.438, 10.835], [10.382, 3.665, 9.752], [0.819, 9.331, 6.643], [3.076, 4.669, 15.537], [2.749, 7.837, 8.158], [1.814, 3.294, 6.078], [8.097, 8.304, 9.052], [0.268, 2.79, 12.114], [1.109, 8.891, 14.595], [1.941, 0.134, 12.795], [3.957, 5.689, 11.652], [6.019, 4.172, 6.466], [0.948, 5.666, 8.416], [5.484, 1.478, 14.114], [4.413, 2.704, 13.926], [9.992, 1.498, 7.565], [7.35, 9.61, 11.384], [1.41, 1.772, 5.667], [3.943, 3.323, 9.851], [2.364, 9.515, 6.192], [7.235, 5.285, 6.321], [2.163, 1.178, 15.174], [10.465, 0.218, 16.521], [0.802, 7.745, 9.798], [9.183, 2.961, 12.565], [8.649, 5.837, 11.66], [4.112, 3.984, 8.383], [5.928, 7.349, 8.331], [10.37, 1.303, 5.984], [7.706, 6.196, 10.369], [8.313, 1.653, 12.316], [1.483, 3.366, 7.676], [4.552, 9.872, 10.834], [6.488, 0.042, 9.154], [8.496, 4.241, 11.872], [4.761, 0.404, 15.159], [8.346, 4.826, 5.204], [6.322, 8.266, 14.06], [3.744, 5.256, 20.878], [10.743, 0.005, 20.875], [9.163, 8.986, 18.149], [7.242, 7.784, 20.688], [6.075, 6.511, 18.853], [2.598, 4.142, 18.367], [3.364, 8.476, 18.545], [7.861, 0.666, 16.903], [6.829, 2.101, 14.775], [2.042, 6.673, 19.04], [10.744, 3.782, 22.264], [9.134, 1.229, 19.096], [8.992, 2.489, 22.635], [8.822, 6.534, 19.019], [1.993, 1.119, 21.157], [1.699, 1.402, 18.976], [5.492, 7.741, 22.643], [3.744, 3.781, 22.26], [5.938, 0.506, 12.909], [5.495, 1.118, 21.158], [5.885, 3.809, 18.355], [3.864, 7.182, 17.092], [1.408, 9.082, 18.78], [3.742, 2.53, 20.674], [5.338, 8.807, 12.262], [5.613, 1.377, 19.07], [1.997, 4.929, 22.694], [3.743, 0.003, 20.872], [8.993, 6.374, 21.175], [1.992, 2.488, 22.628], [10.289, 2.908, 16.556], [9.111, 1.654, 15.531], [8.994, 10.185, 22.691], [10.744, 5.258, 20.882], [8.041, 7.454, 14.766], [10.742, 9.038, 22.27], [10.723, 0.112, 18.403], [3.349, 9.872, 16.93], [5.493, 2.487, 22.63], [10.736, 2.534, 20.676], [9.609, 4.742, 15.764], [5.494, 4.928, 22.693], [10.632, 7.396, 18.419], [10.734, 7.785, 20.689], [8.99, 7.742, 22.65], [10.781, 5.315, 17.413], [7.242, 2.532, 20.675], [8.647, 3.806, 18.867], [8.993, 1.122, 21.16], [7.401, 2.128, 18.376], [5.495, 6.37, 21.171], [7.245, 3.781, 22.263], [8.05, 5.986, 16.285], [10.258, 0.758, 14.186], [3.905, 2.029, 16.923], [6.989, 8.279, 18.67], [3.743, 9.037, 22.267], [7.245, 5.257, 20.88], [1.994, 10.184, 22.688], [4.153, 2.855, 18.613], [5.492, 10.184, 22.689], [1.99, 7.742, 22.642], [8.995, 4.93, 22.695], [2.424, 5.701, 17.091], [7.417, 5.153, 18.101], [7.243, 9.036, 22.269], [10.148, 6.435, 14.84], [1.993, 6.371, 21.172], [7.244, 0.004, 20.875], [3.741, 7.782, 20.686], [7.766, 3.486, 16.574], [5.69, 4.577, 15.179], [1.199, 7.436, 16.677], [6.686, 3.482, 15.448], [10.242, 6.144, 11.491], [3.924, 5.238, 13.215], [3.682, 8.76, 13.614], [10.446, 9.924, 15.08], [6.998, 8.497, 16.647], [0.389, 3.397, 18.628], [1.319, 0.954, 13.914], [5.258, 9.1, 18.813], [9.259, 3.387, 14.199], [9.057, 9.089, 15.293], [4.884, 8.652, 15.641], [8.333, 9.568, 16.69], [7.333, 0.526, 12.18], [0.627, 7.562, 15.258]]}, "run_times": ["melt and quench of 2 cells with the learned potential PET-MAD, 64 runs (161 atoms): 2,073 to 7,025 s each on 4 vCPUs (AMD EPYC, Intel Xeon).", "r²SCAN relaxation, 128 runs (161 atoms): 112 to 794 s each on 16 vCPUs (AMD EPYC, Intel Xeon).", "HSE06 single point, 4 runs (161 atoms): 350 to 705 s each on 16 vCPUs (AMD EPYC, Intel Xeon)."]}